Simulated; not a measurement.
{"formula": "BaFe2(P2O7)F2", "space_group": "Pmmn", "property": "infrared spectrum", "method": {"name": "r²SCAN+U (U = 2.5 eV on Fe), from the harmonic vibrations at Γ and the Born charges, with those charges from Berry phases, and with the electronic permittivity in HSE06", "program": "dft", "known_error": "In our tests of r²SCAN on 200 measured infrared and Raman lines of 41 crystals, half of the frequencies were within 1.6% and nine in ten within 7%, soft ones worst, but no intensity was compared with a measurement; none of those tests was on a magnet."}, "notes": ["In our tests HSE06's electronic permittivity was 5% below the measured one in MnO, and 7 to 25% below PBEsol+U's in four oxides.", "By symmetry, the optical modes are 11Ag + 6B1g + 8B2g + 11B3g, seen in Raman spectra alone; 13B1u + 13B2u + 10B3u, seen in infrared spectra alone; and 9Au, seen in neither.", "The lines are at their harmonic, transverse frequencies. Stability away from Γ wasn't calculated. Intensities are areas, averaged over directions and for a mole of the formula as it's written. A relative one has the largest as 100, and is null where symmetry forbids the line. Brackets give the direction of the field that is absorbed. Only the main shares of the kinetic energy are given. A line with no motion named may still stretch bonds.", "The remaining notes are on the crystal's structure and ground state.", "In our tests on oxides, the gap in r²SCAN with a U missed measured ones by 0.5 eV on average, and was about as often too wide as too narrow.", "r²SCAN+U can choose the wrong magnetic order, or give one to a crystal that really has none."], "caution": "Some of these results are doubtful; see the notes after them.", "structure": {"origin_choice": 2, "cell": {"a": 6.888, "b": 11.848, "c": 4.595}, "sites": [["Ba", "2a", 0.25, 0.25, 0.3913], ["Fe", "4c", 0, 0, 0], ["P", "4e", 0.25, 0.6257, 0.5134], ["O", "2b", 0.25, 0.75, 0.3702], ["O", "4e", 0.25, 0.5476, 0.2521], ["O", "8g", 0.0657, 0.6167, 0.6925], ["F", "4e", 0.25, 0.1135, 0.8688]], "relaxed_in": "r²SCAN+U (U = 2.5 eV on Fe)", "starting_structure": "a measured one from the Crystallography Open Database"}, "values": {"infrared_active_lines": 36, "strongest_line_cm-1": 1118, "its_intensity_km_per_mol": 1791, "total_intensity_km_per_mol": 8117, "highest_polar_longitudinal_frequency_cm-1": 1209, "lines": [{"frequency_cm-1": 57, "symmetry": "Ag", "relative_intensity": null, "raman_active": true, "kinetic_energy": "Ba 99%"}, {"frequency_cm-1": 63, "symmetry": "B2u (∥ b)", "relative_intensity": 0, "raman_active": false, "kinetic_energy": "O 43%, Fe 30%, P 17%", "motion": "turns P₂O₇ groups"}, {"frequency_cm-1": 69, "symmetry": "B1u (∥ c)", "relative_intensity": 2, "raman_active": false, "kinetic_energy": "Ba 69%"}, {"frequency_cm-1": 83, "symmetry": "B2g", "relative_intensity": null, "raman_active": true, "kinetic_energy": "Ba 78%"}, {"frequency_cm-1": 90, "symmetry": "B3u (∥ a)", "relative_intensity": 1, "raman_active": false, "kinetic_energy": "Fe 33%, O 32%, Ba 30%"}, {"frequency_cm-1": 91, "symmetry": "Au", "relative_intensity": null, "raman_active": false, "kinetic_energy": "Fe 70%, O 16%"}, {"frequency_cm-1": 103, "symmetry": "B3g", "relative_intensity": null, "raman_active": true, "kinetic_energy": "Ba 93%"}, {"frequency_cm-1": 109, "symmetry": "B2u (∥ b)", "relative_intensity": 5, "raman_active": false, "kinetic_energy": "Ba 59%, O 17%"}, {"frequency_cm-1": 112, "symmetry": "B3g", "relative_intensity": null, "raman_active": true, "kinetic_energy": "O 61%, F 22%", "motion": "turns P₂O₇ groups"}, {"frequency_cm-1": 114, "symmetry": "B3u (∥ a)", "relative_intensity": 2, "raman_active": false, "kinetic_energy": "Fe 83%"}, {"frequency_cm-1": 119, "symmetry": "Au", "relative_intensity": null, "raman_active": false, "kinetic_energy": "Fe 79%, F 16%"}, {"frequency_cm-1": 134, "symmetry": "Ag", "relative_intensity": null, "raman_active": true, "kinetic_energy": "O 65%, P 20%", "motion": "shifts P₂O₇ groups"}, {"frequency_cm-1": 146, "symmetry": "B1u (∥ c)", "relative_intensity": 1, "raman_active": false, "kinetic_energy": "Fe 56%, F 27%"}, {"frequency_cm-1": 151, "symmetry": "B3u (∥ a)", "relative_intensity": 0, "raman_active": false, "kinetic_energy": "Fe 49%, O 22%"}, {"frequency_cm-1": 156, "symmetry": "B2g", "relative_intensity": null, "raman_active": true, "kinetic_energy": "O 74%"}, {"frequency_cm-1": 160, "symmetry": "B2u (∥ b)", "relative_intensity": 5, "raman_active": false, "kinetic_energy": "F 87%"}, {"frequency_cm-1": 163, "symmetry": "B3g", "relative_intensity": null, "raman_active": true, "kinetic_energy": "O 49%, F 30%, P 20%"}, {"frequency_cm-1": 176, "symmetry": "B1g", "relative_intensity": null, "raman_active": true, "kinetic_energy": "F 52%, O 48%"}, {"frequency_cm-1": 182, "symmetry": "B3g", "relative_intensity": null, "raman_active": true, "kinetic_energy": "F 60%, O 22%, P 17%"}, {"frequency_cm-1": 182, "symmetry": "B2g", "relative_intensity": null, "raman_active": true, "kinetic_energy": "F 67%, O 32%"}, {"frequency_cm-1": 183, "symmetry": "Ag", "relative_intensity": null, "raman_active": true, "kinetic_energy": "F 85%"}, {"frequency_cm-1": 185, "symmetry": "Au", "relative_intensity": null, "raman_active": false, "kinetic_energy": "F 58%, Fe 32%"}, {"frequency_cm-1": 192, "symmetry": "B1g", "relative_intensity": null, "raman_active": true, "kinetic_energy": "O 58%, F 35%", "motion": "bends P₂O₇ groups"}, {"frequency_cm-1": 194, "symmetry": "B2u (∥ b)", "relative_intensity": 1, "raman_active": false, "kinetic_energy": "Fe 72%, O 19%"}, {"frequency_cm-1": 194, "symmetry": "B3u (∥ a)", "relative_intensity": 12, "raman_active": false, "kinetic_energy": "F 74%, Fe 23%"}, {"frequency_cm-1": 199, "symmetry": "B1u (∥ c)", "relative_intensity": 7, "raman_active": false, "kinetic_energy": "F 61%, O 19%"}, {"frequency_cm-1": 199, "symmetry": "Au", "relative_intensity": null, "raman_active": false, "kinetic_energy": "Fe 75%"}, {"frequency_cm-1": 201, "symmetry": "Au", "relative_intensity": null, "raman_active": false, "kinetic_energy": "O 78%", "motion": "bends P₂O₇ groups"}, {"frequency_cm-1": 207, "symmetry": "B3u (∥ a)", "relative_intensity": 11, "raman_active": false, "kinetic_energy": "O 62%, Fe 22%"}, {"frequency_cm-1": 211, "symmetry": "B1u (∥ c)", "relative_intensity": 3, "raman_active": false, "kinetic_energy": "O 44%, Fe 42%"}, {"frequency_cm-1": 232, "symmetry": "B1g", "relative_intensity": null, "raman_active": true, "kinetic_energy": "O 67%, P 23%", "motion": "turns P₂O₇ groups"}, {"frequency_cm-1": 236, "symmetry": "B2u (∥ b)", "relative_intensity": 0, "raman_active": false, "kinetic_energy": "Fe 67%, O 24%"}, {"frequency_cm-1": 236, "symmetry": "B2g", "relative_intensity": null, "raman_active": true, "kinetic_energy": "O 70%, P 19%"}, {"frequency_cm-1": 247, "symmetry": "Ag", "relative_intensity": null, "raman_active": true, "kinetic_energy": "O 61%, F 24%, P 15%", "motion": "bends P₂O₇ groups"}, {"frequency_cm-1": 249, "symmetry": "B1u (∥ c)", "relative_intensity": 8, "raman_active": false, "kinetic_energy": "Fe 86%"}, {"frequency_cm-1": 264, "symmetry": "Au", "relative_intensity": null, "raman_active": false, "kinetic_energy": "O 63%, Fe 21%", "motion": "turns P₂O₇ groups"}, {"frequency_cm-1": 264, "symmetry": "B2u (∥ b)", "relative_intensity": 13, "raman_active": false, "kinetic_energy": "F 69%, Fe 26%"}, {"frequency_cm-1": 266, "symmetry": "B2g", "relative_intensity": null, "raman_active": true, "kinetic_energy": "O 76%, F 18%"}, {"frequency_cm-1": 268, "symmetry": "B3g", "relative_intensity": null, "raman_active": true, "kinetic_energy": "F 83%"}, {"frequency_cm-1": 270, "symmetry": "B3u (∥ a)", "relative_intensity": 8, "raman_active": false, "kinetic_energy": "O 68%, Fe 19%"}, {"frequency_cm-1": 277, "symmetry": "B2u (∥ b)", "relative_intensity": 4, "raman_active": false, "kinetic_energy": "Fe 49%, O 26%, F 18%"}, {"frequency_cm-1": 279, "symmetry": "Ag", "relative_intensity": null, "raman_active": true, "kinetic_energy": "F 69%, O 28%"}, {"frequency_cm-1": 286, "symmetry": "B1u (∥ c)", "relative_intensity": 11, "raman_active": false, "kinetic_energy": "F 69%, Fe 16%"}, {"frequency_cm-1": 293, "symmetry": "B3u (∥ a)", "relative_intensity": 0, "raman_active": false, "kinetic_energy": "O 59%, Fe 39%"}, {"frequency_cm-1": 329, "symmetry": "B1u (∥ c)", "relative_intensity": 0, "raman_active": false, "kinetic_energy": "O 66%, F 15%", "motion": "bends P₂O₇ groups"}, {"frequency_cm-1": 350, "symmetry": "Ag", "relative_intensity": null, "raman_active": true, "kinetic_energy": "O 82%", "motion": "bends P₂O₇ groups"}, {"frequency_cm-1": 370, "symmetry": "B1u (∥ c)", "relative_intensity": 2, "raman_active": false, "kinetic_energy": "O 49%, Fe 32%", "motion": "bends P₂O₇ groups"}, {"frequency_cm-1": 397, "symmetry": "B3g", "relative_intensity": null, "raman_active": true, "kinetic_energy": "O 80%, P 20%", "motion": "bends P₂O₇ groups"}, {"frequency_cm-1": 423, "symmetry": "B2u (∥ b)", "relative_intensity": 0, "raman_active": false, "kinetic_energy": "O 70%, P 16%", "motion": "bends P₂O₇ groups"}, {"frequency_cm-1": 433, "symmetry": "Au", "relative_intensity": null, "raman_active": false, "kinetic_energy": "O 87%", "motion": "bends P₂O₇ groups"}, {"frequency_cm-1": 453, "symmetry": "B1g", "relative_intensity": null, "raman_active": true, "kinetic_energy": "O 89%", "motion": "bends P₂O₇ groups"}, {"frequency_cm-1": 467, "symmetry": "B3u (∥ a)", "relative_intensity": 6, "raman_active": false, "kinetic_energy": "O 95%", "motion": "bends P₂O₇ groups"}, {"frequency_cm-1": 494, "symmetry": "B3g", "relative_intensity": null, "raman_active": true, "kinetic_energy": "O 71%, P 29%", "motion": "bends P₂O₇ groups"}, {"frequency_cm-1": 494, "symmetry": "B2g", "relative_intensity": null, "raman_active": true, "kinetic_energy": "O 98%", "motion": "bends P₂O₇ groups"}, {"frequency_cm-1": 497, "symmetry": "Ag", "relative_intensity": null, "raman_active": true, "kinetic_energy": "O 86%", "motion": "bends P₂O₇ groups"}, {"frequency_cm-1": 497, "symmetry": "B2u (∥ b)", "relative_intensity": 10, "raman_active": false, "kinetic_energy": "O 62%, P 33%", "motion": "bends P₂O₇ groups"}, {"frequency_cm-1": 502, "symmetry": "B1u (∥ c)", "relative_intensity": 9, "raman_active": false, "kinetic_energy": "O 81%, P 16%", "motion": "bends P₂O₇ groups"}, {"frequency_cm-1": 539, "symmetry": "B2u (∥ b)", "relative_intensity": 32, "raman_active": false, "kinetic_energy": "O 65%, P 33%", "motion": "bends P₂O₇ groups"}, {"frequency_cm-1": 560, "symmetry": "B1g", "relative_intensity": null, "raman_active": true, "kinetic_energy": "O 81%, P 19%", "motion": "bends P₂O₇ groups"}, {"frequency_cm-1": 573, "symmetry": "B3g", "relative_intensity": null, "raman_active": true, "kinetic_energy": "O 74%, P 24%", "motion": "bends P₂O₇ groups"}, {"frequency_cm-1": 573, "symmetry": "Au", "relative_intensity": null, "raman_active": false, "kinetic_energy": "O 71%, P 24%", "motion": "bends P₂O₇ groups"}, {"frequency_cm-1": 596, "symmetry": "Ag", "relative_intensity": null, "raman_active": true, "kinetic_energy": "O 82%, P 18%", "motion": "bends P₂O₇ groups"}, {"frequency_cm-1": 601, "symmetry": "B2g", "relative_intensity": null, "raman_active": true, "kinetic_energy": "O 80%, P 19%", "motion": "bends P₂O₇ groups"}, {"frequency_cm-1": 610, "symmetry": "B1u (∥ c)", "relative_intensity": 0, "raman_active": false, "kinetic_energy": "O 81%", "motion": "bends P₂O₇ groups"}, {"frequency_cm-1": 614, "symmetry": "B3u (∥ a)", "relative_intensity": 11, "raman_active": false, "kinetic_energy": "O 75%, P 20%", "motion": "bends P₂O₇ groups"}, {"frequency_cm-1": 725, "symmetry": "Ag", "relative_intensity": null, "raman_active": true, "kinetic_energy": "P 52%, O 48%", "motion": "stretches P–O symmetrically"}, {"frequency_cm-1": 730, "symmetry": "B1u (∥ c)", "relative_intensity": 7, "raman_active": false, "kinetic_energy": "P 52%, O 48%", "motion": "stretches P–O symmetrically"}, {"frequency_cm-1": 929, "symmetry": "B2u (∥ b)", "relative_intensity": 76, "raman_active": false, "kinetic_energy": "O 79%, P 21%", "motion": "stretches P–O"}, {"frequency_cm-1": 1001, "symmetry": "B3g", "relative_intensity": null, "raman_active": true, "kinetic_energy": "O 76%, P 24%", "motion": "stretches P–O"}, {"frequency_cm-1": 1016, "symmetry": "B2u (∥ b)", "relative_intensity": 0, "raman_active": false, "kinetic_energy": "O 99%", "motion": "stretches P–O"}, {"frequency_cm-1": 1018, "symmetry": "B3g", "relative_intensity": null, "raman_active": true, "kinetic_energy": "O 98%", "motion": "stretches P–O"}, {"frequency_cm-1": 1059, "symmetry": "B1u (∥ c)", "relative_intensity": 7, "raman_active": false, "kinetic_energy": "O 81%, P 19%", "motion": "stretches P–O symmetrically"}, {"frequency_cm-1": 1059, "symmetry": "Ag", "relative_intensity": null, "raman_active": true, "kinetic_energy": "O 81%, P 19%", "motion": "stretches P–O symmetrically"}, {"frequency_cm-1": 1099, "symmetry": "B3g", "relative_intensity": null, "raman_active": true, "kinetic_energy": "O 58%, P 42%", "motion": "stretches P–O antisymmetrically"}, {"frequency_cm-1": 1103, "symmetry": "Ag", "relative_intensity": null, "raman_active": true, "kinetic_energy": "O 57%, P 43%", "motion": "stretches P–O antisymmetrically"}, {"frequency_cm-1": 1112, "symmetry": "Au", "relative_intensity": null, "raman_active": false, "kinetic_energy": "O 58%, P 42%", "motion": "stretches P–O antisymmetrically"}, {"frequency_cm-1": 1117, "symmetry": "B2u (∥ b)", "relative_intensity": 10, "raman_active": false, "kinetic_energy": "O 59%, P 41%", "motion": "stretches P–O antisymmetrically"}, {"frequency_cm-1": 1118, "symmetry": "B3u (∥ a)", "relative_intensity": 100, "raman_active": false, "kinetic_energy": "O 57%, P 43%", "motion": "stretches P–O antisymmetrically"}, {"frequency_cm-1": 1134, "symmetry": "B1u (∥ c)", "relative_intensity": 85, "raman_active": false, "kinetic_energy": "O 57%, P 43%", "motion": "stretches P–O antisymmetrically"}, {"frequency_cm-1": 1134, "symmetry": "B1g", "relative_intensity": null, "raman_active": true, "kinetic_energy": "O 57%, P 43%", "motion": "stretches P–O antisymmetrically"}, {"frequency_cm-1": 1142, "symmetry": "B2g", "relative_intensity": null, "raman_active": true, "kinetic_energy": "O 56%, P 43%", "motion": "stretches P–O antisymmetrically"}]}, "ground_state": {"method": "r²SCAN+U", "program": "dft", "energy_above_hull_meV_per_atom": 0, "magnetic_order": "antiferromagnetic"}, "notes_on_the_results": {"notes": ["The second strongest line, at 1134 cm⁻¹, is 85% as strong as the strongest, so a small error could make them change places.", "The Born charges, as means over directions and each element's atoms, are 2.74 for Ba, 2.31 for Fe, 3.61 for P, −1.72 for O and −1.27 for F."]}, "run_times": {"this_property": ["r²SCAN+U finite-difference Γ-point phonons with their ground state (56 atoms, 18 k-points, spin-polarised): 1.8 h on 16 vCPUs (AMD EPYC).", "r²SCAN+U single point with Berry-phase polarisation, 28 runs (56 atoms, 24 k-points, spin-polarised): 3.8 to 10 min each on 16 vCPUs, summing to 3.3 h.", "HSE06 single point (56 atoms, 4 k-points, spin-polarised): 12 min on 16 vCPUs (AMD EPYC).", "HSE06 DFPT permittivity and Born charges with their ground state (56 atoms, 4 k-points, spin-polarised): 30 min on 32 vCPUs (Intel Xeon).", "Together these used 101 vCPU-hours."]}}